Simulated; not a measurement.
{"formula": "Sc10Bi3Sb3", "space_group": "P-62m", "property": "a calculation that gave no result", "of": {"calculation": "magnetocrystalline anisotropy", "settings": {"functional": "r2SCAN", "self-consistent": false}}, "method": {"name": "magnetocrystalline anisotropy, for the crystal as relaxed in r²SCAN", "program": "dft"}, "notes": ["The remaining notes are on the crystal's structure and ground state.", "r²SCAN can give a metal moments that are too large, or that the real one lacks, and can choose the wrong order."], "structure": {"cell": {"a": 8.541, "c": 5.972}, "sites": [["Sc", "3f", 0.2442, 0, 0], ["Sc", "3g", 0.7538, 0, 0.5], ["Sc", "4h", "1/3", "2/3", 0.2554], ["Bi", "3f", 0.6118, 0, 0], ["Sb", "3g", 0.3844, 0, 0.5]], "relaxed_in": "r²SCAN", "starting_structure": "a calculated one from the Alexandria database"}, "ground_state": {"method": "r²SCAN", "program": "dft", "energy_above_hull_meV_per_atom": 21, "magnetic_order": "ferromagnetic"}, "notes_on_the_results": {"notes": ["The anisotropy is not settled, since the spins' response to spin–orbit coupling could not be solved."]}, "run_times": {"this_calculation": ["r²SCAN single point with force-theorem magnetic anisotropy, stopped by an error (16 atoms, 175 k-points, spin-polarised): 1.8 min on 16 vCPUs (AMD EPYC)."]}}